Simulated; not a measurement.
{"formula": "AgAl2Se4", "space_group": "I-4", "property": "orbital make-up of the electronic states", "method": {"name": "r²SCAN+rVV10, with Löwdin's projections of the states", "program": "our DFT code", "known_error": "In our tests on 61 crystals, our DFT code and VASP agreed within 0.05 eV on a centre and 1 point on a share nine times in ten, but another choice of orbitals often changes a share by 10 to 60% of itself, and typically moves a centre by 0.1 eV, or by 0.3 for an early metal's d and 0.7 for a metal's p."}, "notes": ["Our DFT code projects the states on free atoms' orbitals, made orthogonal by Löwdin's method, and our own script averages over energy, so counts and shares are approximate.", "A shell's centre is the mean energy of the middle 80% of its filled states, over all its element's atoms, and its marks are the means around their 10% and 90% points. Its count includes its share of the bonds, so a formally empty shell has one too.", "Energies are from the Fermi level, and states are counted down to −12 eV, or −17 for Al 3p and Se 4p. A shell may have gaps between its marks, so its centre is a mean and needn't be a level. Weight in a distant band can pull a mark far out, and the centre too.", "Densities of states are of both spins, and are converged to about 5%, except beside narrow peaks and in dips. Those at the Fermi level are averaged over about 0.1 eV, so beside a steep edge they take in its tail.", "The rest of the states lies in shells that aren't named, such as most elements' outer s, or in no orbital, as between the atoms. Most metals' empty p shells aren't projected on, so their neighbours' counts and shares take in part of that weight.", "These states are calculated without spin–orbit coupling, which would split Se 4p."], "caution": "The crystal's structure or ground state is in some doubt; see the notes after the results.", "structure": {"cell": {"a": 5.895, "c": 10.08}, "sites": [["Ag", "2a", 0, 0, 0], ["Al", "2b", 0, 0, 0.5], ["Al", "2c", 0, 0.5, 0.25], ["Se", "8g", 0.2365, 0.2316, 0.3642]], "relaxed_in": "r²SCAN+rVV10", "starting_structure": "a calculated one from the Alexandria database"}, "values": {"filled_shells": {"Ag 4d": {"electrons_per_atom": 9.7, "centre_eV": -3.36, "lower_mark_eV": -4.2, "upper_mark_eV": -1.4}, "Al 3p": {"electrons_per_atom": 1.7, "centre_eV": null, "lower_mark_eV": null, "upper_mark_eV": -1.3}, "Se 4p": {"electrons_per_atom": 4.6, "centre_eV": -2.22, "lower_mark_eV": -4.8, "upper_mark_eV": -0.4}}, "states_at_the_fermi_level_per_eV_per_atom": 0.52, "mean_states_per_eV_per_atom_in_ranges_from_the_fermi_level": {"−1.5 to 0 eV": 0.86, "−0.3 to 0 eV": 0.93, "0 to 0.3 eV": 0.44, "0 to 1.5 eV": 0.096}, "shares_at_the_fermi_level_percent": {"Se 4p": 82, "Ag 4d": 13, "Al 3p": 2, "the rest": 4}, "states_at_the_fermi_level_per_eV_per_atom_of_its_element": {"Ag 4d": 0.47, "Al 3p": 0.037, "Se 4p": 0.74}}, "ground_state": {"method": "r²SCAN+rVV10", "program": "our DFT code", "energy_above_hull_meV_per_atom": 96, "magnetic_order": "ferromagnetic", "kind_of_order_is_decided_in_this_method": false}, "notes_on_the_results": {"notes": ["Part of Al 3p lies far down, among the s bands, which pull its lower mark down to −12.7 eV, and can pull its centre too, which comes out at −5.60 eV, so neither is given as a value.", "Within 1.5 eV of the Fermi level the density of states, per eV and atom and averaged over about 0.1 eV, is highest (1.02) at −0.15 eV. Within 1.5 eV of the Fermi level it is lowest (0.000) at the upper end of that range.", "The remaining notes are on the crystal's structure and ground state.", "The magnetic order is undecided, since a rougher run with opposed spins, which are slight within the atomic spheres, ended near or below parallel spins and wasn't followed up. DFT often gives a metal weak moments that the real one lacks, so this one's may not be real."]}, "run_times": {"this_property": ["Our DFT code, r²SCAN+rVV10 single point with density of states (7 atoms, 7×7×7 k-mesh, 13×13×13 k-mesh for the density of states, spin-polarised): 64 s on 16 vCPUs (AMD EPYC)."]}}